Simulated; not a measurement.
{"formula": "HfGeO4", "space_group": "I4_1/a", "property": "point defect", "of": {"defect": "O vacancy"}, "method": {"name": "DD-RSH-CAM supercell at one k-point, with the atoms relaxed from where r²SCAN left them after a search in PBEsol, and corrected for its size, with r²SCAN's changes of energy in a larger supercell of 192 atoms", "program": "VASP 6.6.1, with our DFT code for the band gap and the permittivities, and pydefect 0.10.1 for the correction", "known_error": "Seven anion vacancies' levels were 0.2 eV from measured ones on average; those tests had no larger supercell and no relaxation in the hybrid."}, "notes": ["Charges from +2 to 0 were calculated, in a supercell of 96 atoms whose images lie 9.7 Å apart. There, at one mean-value k-point, away from Γ, VASP relaxed seven defect structures with PBEsol, and then, with r²SCAN, the best at each charge that the defect held. A relaxation stops, often at its first step in the second functional, once it is predicted to gain under 4 meV more in the first or 8 meV in the second, and that gain is counted. One that runs out of steps may have up to 50 meV left. The size correction (after Kumagai and Oba) uses a static permittivity of 13.9 to 17.3 by axis.", "The remaining notes are on the crystal's structure and ground state.", "The gap in r²SCAN is typically 20 to 30% too narrow, by our tests."], "caution": "Some of these results are doubtful; see the notes after them.", "structure": {"origin_choice": 2, "cell": {"a": 4.854, "c": 10.52}, "sites": [["Hf", "4a", 0, 0.25, 0.125], ["Ge", "4b", 0, 0.25, 0.625], ["O", "16f", 0.1725, 0.0183, 0.2933]], "relaxed_in": "r²SCAN", "starting_structure": "a measured one from the Crystallography Open Database"}, "values": {"host_band_gap_eV": 7.63, "stable_charges": [2, 0], "further_charges_may_be_stable": true, "transition_levels": [{"charges": "+2/0", "above_valence_band_eV": 3.89, "below_conduction_band_eV": 3.74}]}, "ground_state": {"method": "r²SCAN", "program": "our DFT code", "energy_above_hull_meV_per_atom": 0, "magnetic_order": "none"}, "notes_on_the_results": {"notes": ["VASP then relaxed the perfect cell and three of the defect's structures in DD-RSH-CAM, on the same lattice. The perfect cell's atoms moved by up to 0.02 Å, which gained 0.30 eV, and the defect's structures were given the same moves beforehand. The valence-band top is the perfect cell's highest level, moved by r²SCAN's step from its k-point to the true top. The gap of 7.63 eV is DD-RSH-CAM's by our DFT code on r²SCAN's structure, plus the 0.12 eV by which relaxing widened it at the cell's k-point. These values leave out spin–orbit coupling, which hardly changes the ground state's gap. DD-RSH-CAM's share of exact exchange falls from 100% at short range to 23% at long range, which is the inverse of the crystal's electronic permittivity, and is half way between at 0.3 Å. Where a band edge is made of d levels whose shell isn't full, DD-RSH-CAM's gap can be far too wide: by 1 to 3 eV in the monoxides from MnO to NiO (Liu et al., 2020, J. Phys.: Condens. Matter 32, 015502). In our tests it is 0.7 eV too wide in TiO₂, whose shell is empty, and in LiCoO₂, whose cobalt has no moment, it is 6.5 eV where HSE06 gives 4.2.", "With r²SCAN, VASP also relaxed the states that are stable or nearly so in a larger supercell, of 192 atoms whose images lie 13.7 Å apart, and corrected them likewise. That changed their energies by +0.08 eV at +2, +0.01 eV at +1 and +0.01 eV at 0. DD-RSH-CAM wasn't run in that cell, and its energies at those charges are given the same changes.", "As the Fermi level rises through the gap, the defect's charge goes from +2 to 0. (+2/0) lies 3.89 eV above the valence-band top and 3.74 eV below the conduction-band bottom. It takes more than one electron at once (negative U), and there the charge +1 lies 0.50 eV higher. No negative state was found to be stable in the gap.", "Counting from the valence-band top, the study from r²SCAN's energies, in HSE06's gap of 6.2 eV, has (+2/0) at 2.79 eV. That puts (+2/0) 3.43 eV below HSE06's conduction-band bottom.", "At a charge of +2, its nearest Ge (at first 1.76 Å away) moves about 0.8 Å outwards, and its nearest Hf (at first 2.13 Å away) moves about 0.2 Å outwards. At a charge of 0, its nearest Ge (at first 1.76 Å away) moves about 0.25 Å inwards, and its nearest Hf (at first 2.13 Å away) moves about 0.1 Å outwards.", "The defect's own relaxation in DD-RSH-CAM gained 0.07 eV at +2, 0.08 eV at +1 and 0.05 eV at 0.", "No run was made at a negative charge, since the search stops where PBEsol shows no level of the defect's own for more electrons, so such a state isn't ruled out."]}, "run_times": {"this_property": ["Our DFT code, r²SCAN DFPT permittivity and Born charges with their ground state (12 atoms, 75 k-points, further k-points of its own for the field's response): 9 s on 16 vCPUs (AMD EPYC).", "Our DFT code, RPA@r²SCAN dielectric matrix at one q-point with its ground state (12 atoms, 9 k-points, 1,113 empty bands, 150 eV screening cutoff): 14 s on 16 vCPUs (AMD EPYC).", "Our DFT code, DD-RSH-CAM single point (12 atoms, 4×4×4 k-mesh): 21 s on 16 vCPUs (AMD EPYC).", "Our DFT code, DD-RSH-CAM's screened stand-in single point with band energies (12 atoms, 4×4×4 k-mesh, bands at 2 k-points): 41 s on 16 vCPUs (AMD EPYC).", "Our DFT code, r²SCAN single point (12 atoms, 75 k-points): 5 s on 4 vCPUs (Intel Xeon 6975P-C).", "Our DFT code, HSE06 single point with band energies (12 atoms, 4×4×4 k-mesh, bands at 2 k-points): 31 s on 16 vCPUs (AMD EPYC).", "Our DFT code, r²SCAN single point with band energies (12 atoms, 147 k-points, bands at 4 k-points): 5 s on 4 vCPUs (Intel Xeon 6975P-C).", "Our DFT code, r²SCAN DFPT Γ-point phonons, permittivity and Born charges with their ground state (12 atoms, 75 k-points, further k-points of its own for the field's response): 48 s on 4 vCPUs (Intel Xeon 6975P-C).", "pydefect, finite-size charge corrections, 10 runs: 2 to 3 s each on 4 vCPUs, summing to 23 s.", "Its runs, timed or not, include those on the perfect crystal, and the semilocal search for the defect's structures."]}}